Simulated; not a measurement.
{"formula": "Li2O", "space_group": "Fm-3m", "property": "point defect", "of": {"defect": "interstitial Cu"}, "method": {"name": "HSE06 supercell at one k-point, with the atoms held where r²SCAN left them after a search in PBEsol, and corrected for its size", "program": "VASP 6.6.1, with our DFT code for the band gap and the permittivities, and pydefect 0.10.1 for the correction", "known_error": "This sort of defect wasn't checked systematically, but donors' levels deeper than 0.1 eV were 0.3 eV from measured ones on average, and anion vacancies' 0.5 eV."}, "notes": ["Charges from +3 to −1 were calculated, in a supercell of 81 atoms whose images lie 9.7 Å apart. There, at one mean-value k-point, away from Γ, VASP relaxed seven defect structures with PBEsol, and then, with r²SCAN, the best at each charge that the defect held. A relaxation stops, often at its first step in the second functional, once it is predicted to gain under 4 meV more in the first or 8 meV in the second, and that gain is counted. One that runs out of steps may have up to 50 meV left. The size correction (after Kumagai and Oba) uses a static permittivity of 7.0.", "Where Cu has a partly filled d or f shell, its levels are less sure, since its structures and spins are r²SCAN's, and a hybrid too can misplace such a shell.", "Each charge's spin was chosen in PBEsol, at a k-point that splits degenerate levels, so a higher one may be the true one. Only the nearest neighbours are listed, so longer bonds may be left out.", "The remaining notes are on the crystal's structure and ground state.", "The gap in r²SCAN is typically 20 to 30% too narrow, by our tests."], "caution": "Some of these results are doubtful; see the notes after them.", "structure": {"cell": {"a": 4.573}, "sites": [["Li", "8c", 0.25, 0.25, 0.25], ["O", "4a", 0, 0, 0]], "relaxed_in": "r²SCAN", "starting_structure": "a measured one from the Crystallography Open Database"}, "values": {"host_band_gap_eV": 6.66, "stable_charges": [2, 1, 0, -1], "transition_levels": [{"charges": "+2/+1", "above_valence_band_eV": 1.25, "below_conduction_band_eV": 5.41}, {"charges": "+1/0", "above_valence_band_eV": 5.84, "below_conduction_band_eV": 0.82}, {"charges": "0/-1", "above_valence_band_eV": 6.1, "below_conduction_band_eV": 0.55}]}, "ground_state": {"method": "r²SCAN", "program": "our DFT code", "energy_above_hull_meV_per_atom": 0, "magnetic_order": "none"}, "notes_on_the_results": {"notes": ["VASP then ran HSE06 on five of the defect's structures and on the perfect cell, with the atoms held. Those are the states that were stable in r²SCAN or might become so, and the hybrid hasn't tested any other charge. The valence-band top is the perfect cell's highest level, moved by r²SCAN's step from its k-point to the true top, and the gap of 6.7 eV is HSE06's by our DFT code.", "As the Fermi level rises through the gap, the defect's charge goes from +2 to +1, then 0, then −1. (+2/+1) lies 1.25 eV above the valence-band top and 5.41 eV below the conduction-band bottom. (+1/0) lies 5.84 eV above the valence-band top and 0.82 eV below the conduction-band bottom. (0/−1) lies 6.10 eV above the valence-band top and 0.55 eV below the conduction-band bottom.", "Counting from the valence-band top, the study from r²SCAN's energies, in the same gap, has (+2/+1) at 1.39 eV; (+1/0) at 5.75 eV; (0/−1) at 6.06 eV.", "At a charge of +1, it has 8 Li at 2.16 Å and 6 O at 2.27 Å. At a charge of 0, with one unpaired electron and 41% of the atoms' spin on one Cu, it has 8 Li at 2.13 Å and 6 O at 2.42 to 2.45 Å. At a charge of +2, with one unpaired electron and 64% of the atoms' spin on one Cu, it has 6 O at 2.03 to 2.25 Å and 8 Li at 2.19 Å. At a charge of −1, it has 8 Li at 2.10 to 2.13 Å and 4 O at 2.52 to 2.56 Å.", "HSE06 often makes so wide a gap too narrow, by a few tenths of an eV or, in the widest, by over 2 eV, so levels may lie further from one edge or both than is given, and one just inside the true gap may be missed."]}, "run_times": {"this_property": ["Our DFT code, r²SCAN single point (3 atoms, 7×7×7 k-mesh): 1 s on 4 vCPUs (AMD EPYC).", "Our DFT code, HSE06 single point with band energies (3 atoms, 6×6×6 k-mesh, bands at 1 k-point): 3 s on 16 vCPUs (Intel Xeon).", "Our DFT code, r²SCAN single point with band energies (3 atoms, 9×9×9 k-mesh, bands at 4 k-points): 1 s on 4 vCPUs (AMD EPYC).", "Our DFT code, r²SCAN DFPT Γ-point phonons, permittivity and Born charges with their ground state (3 atoms, 7×7×7 k-mesh): 3 s on 4 vCPUs (AMD EPYC).", "pydefect, finite-size charge corrections, 13 runs: 2 to 3 s each on 4 vCPUs, summing to 27 s.", "Its runs, timed or not, include those on the perfect crystal, and the semilocal search for the defect's structures."]}}